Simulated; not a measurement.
{"material": "amorphous Sc₀.₇Zn₀.₃O₁.₃₅ on monolayer WS₂", "family": "amorphous insulators on monolayer channels", "design": {"channel": "WS2", "host": "Sc", "guest": "Zn", "share": 0.3, "nitrogen": 0}, "what": "one cell of amorphous Sc₀.₇Zn₀.₃O₁.₃₅", "formula": "Sc34Zn15O66", "method": "Quenched from the melt with the learned potential PET-MAD, which also gave the vibrations, and relaxed with its cell in r²SCAN (our DFT code). The gap with vibrations is from one snapshot, so its difference from the gap at rest is noisy. A gap is at Γ. It passes over one filled level for every 20 anions, and up to as many empty ones that are spread over fewer than ten atoms. Our DFT code is version 0.2.0, and VASP is version 6.6.1, in our patched build r10. PET-MAD gives forces in two ways, as the gradient of its energy and by a quicker direct prediction, which needn't agree with it. This cell was quenched with the gradient, and the glasses in the method's own check against measurements with the direct forces. The optical permittivity is from r²SCAN in VASP.", "check_against_measurements": {"summary": "This method failed its check, against 20 barriers for holes by photoemission on MoS₂ and WS₂ of one or more layers. A change of insulator was 1.31 eV off (root mean square), where 0.5 was allowed and predicting no change gives 1.28. The values were 1.0 eV off, and the worst, one each of TiO₂ and ZnO, 2.5 eV. Three changes of channel on silica were 0.95 eV off, against 0.57. Six conduction edges by internal photoemission were from 0.4 eV too low to 1.4 eV too high. These figures are from before hydrogen was tethered to the anions in the melt. The channel's gap, which the barrier for electrons subtracts, is unchecked, as are the density, the permittivity and the bonds.", "properties": {}}, "caveats": ["By our own rule, a cell is partly crystallised if its cations' strongest Bragg peak is over half a perfect crystal's. Glassy ones have 0.15 to 0.4 of it, and some lie between.", "The hybrid's gaps of these glasses can miss those of real films by about 2 eV either way. Silica's is 9.9 eV against a measured 8.9 (Afanas'ev and Stesmans, 2000)."], "quench_ps": 14.7, "partly_crystallised": false, "density_g_cm3": 4.22, "optical_permittivity_zz": 4.238, "gap_ev": {"r2scan": 3.665, "hse06": 4.784, "dielectric_dependent_pbe0": 5.389, "dielectric_dependent_pbe0_with_vibrations": 5.204}, "cations": {"Sc": {"anions_around": 5.824, "median_bond_angstrom": 2.102}, "Zn": {"anions_around": 3.933, "median_bond_angstrom": 1.98}}, "largest_force_left_ev_angstrom": 0.028, "structure_from_learned_potential": {"lattice_angstrom": [[11.194, 0.0, 0.0], [0.0, 11.194, 0.0], [0.0, 0.0, 11.194]], "sites_fractional": [["O", 0.7082, 0.6869, 0.6851], ["Zn", 0.2785, 0.6436, 0.5398], ["Zn", 0.5387, 0.36, 0.7621], ["O", 0.1925, 0.1235, 0.036], ["Zn", 0.4113, 0.0946, 0.6551], ["O", 0.5443, 0.5345, 0.1793], ["Zn", 0.3374, 0.9501, 0.8406], ["Sc", 0.0798, 0.786, 0.1988], ["O", 0.2828, 0.8186, 0.4874], ["O", 0.8405, 0.7738, 0.0173], ["O", 0.7471, 0.0475, 0.7096], ["O", 0.377, 0.0374, 0.4975], ["O", 0.1011, 0.9729, 0.6512], ["O", 0.0963, 0.3427, 0.2454], ["O", 0.5421, 0.187, 0.1935], ["Sc", 0.7244, 0.0406, 0.5217], ["Zn", 0.1221, 0.8421, 0.5463], ["O", 0.2067, 0.4031, 0.9805], ["O", 0.2612, 0.0434, 0.2629], ["Zn", 0.5601, 0.9134, 0.0256], ["Sc", 0.2266, 0.3973, 0.4002], ["Sc", 0.0362, 0.6152, 0.3988], ["Sc", 0.694, 0.4986, 0.2979], ["Zn", 0.8737, 0.1355, 0.0058], ["Sc", 0.0035, 0.5227, 0.634], ["O", 0.7881, 0.8563, 0.3142], ["Sc", 0.3745, 0.5049, 0.9362], ["Sc", 0.5176, 0.5662, 0.5002], ["Sc", 0.8179, 0.2348, 0.7383], ["O", 0.6016, 0.4529, 0.6207], ["O", 0.2137, 0.2545, 0.5547], ["O", 0.3084, 0.5957, 0.0773], ["O", 0.0153, 0.6153, 0.222], ["O", 0.5559, 0.4101, 0.3761], ["O", 0.3262, 0.6747, 0.8516], ["Sc", 0.9425, 0.9558, 0.3698], ["O", 0.6272, 0.8211, 0.8761], ["O", 0.6794, 0.6356, 0.4141], ["O", 0.759, 0.2383, 0.5635], ["Sc", 0.9208, 0.2416, 0.4685], ["O", 0.4372, 0.3219, 0.024], ["Sc", 0.7865, 0.737, 0.8442], ["O", 0.1325, 0.2669, 0.8092], ["O", 0.6099, 0.1402, 0.4108], ["Sc", 0.6051, 0.8019, 0.3193], ["O", 0.9369, 0.7983, 0.7699], ["O", 0.5464, 0.0637, 0.9334], ["O", 0.0575, 0.4405, 0.4825], ["Sc", 0.0386, 0.3919, 0.8865], ["Sc", 0.1381, 0.1508, 0.6786], ["Sc", 0.5868, 0.215, 0.0122], ["Sc", 0.268, 0.7557, 0.0056], ["O", 0.2112, 0.5957, 0.3703], ["O", 0.8327, 0.1024, 0.3835], ["O", 0.8672, 0.9159, 0.5401], ["Sc", 0.1597, 0.4814, 0.1316], ["O", 0.3497, 0.4795, 0.5201], ["Sc", 0.1043, 0.1611, 0.2122], ["Sc", 0.0993, 0.7251, 0.8026], ["O", 0.4614, 0.9184, 0.7176], ["O", 0.5377, 0.5807, 0.9097], ["Zn", 0.7479, 0.5202, 0.6771], ["Zn", 0.3361, 0.3493, 0.6331], ["O", 0.0459, 0.554, 0.8123], ["O", 0.0888, 0.7097, 0.0204], ["Sc", 0.3547, 0.6248, 0.2527], ["Sc", 0.9071, 0.3631, 0.1824], ["O", 0.8126, 0.3472, 0.3383], ["O", 0.9042, 0.6267, 0.5285], ["O", 0.9913, 0.4512, 0.051], ["O", 0.4611, 0.6961, 0.3753], ["O", 0.3489, 0.2532, 0.3456], ["Zn", 0.0978, 0.0119, 0.9388], ["O", 0.3701, 0.383, 0.7983], ["Sc", 0.4559, 0.3552, 0.2175], ["O", 0.4876, 0.2423, 0.6319], ["Sc", 0.7247, 0.1778, 0.2476], ["O", 0.9439, 0.0362, 0.8822], ["O", 0.1284, 0.6778, 0.6255], ["Zn", 0.3085, 0.8823, 0.3302], ["O", 0.7305, 0.3125, 0.1067], ["O", 0.3086, 0.4482, 0.2404], ["O", 0.258, 0.7871, 0.1949], ["Zn", 0.3111, 0.0115, 0.1053], ["O", 0.2984, 0.1104, 0.7854], ["Sc", 0.9297, 0.9717, 0.7097], ["O", 0.0508, 0.805, 0.3845], ["O", 0.96, 0.1667, 0.6382], ["Sc", 0.6428, 0.6239, 0.0572], ["O", 0.8755, 0.4119, 0.6982], ["Sc", 0.4539, 0.0997, 0.3331], ["O", 0.1835, 0.8754, 0.8812], ["O", 0.9376, 0.1904, 0.1592], ["O", 0.6268, 0.8782, 0.5015], ["O", 0.4528, 0.6884, 0.619], ["O", 0.0618, 0.1188, 0.388], ["Sc", 0.9237, 0.6188, 0.0521], ["Sc", 0.7753, 0.7526, 0.5269], ["Sc", 0.6022, 0.2966, 0.5088], ["Sc", 0.4975, 0.7143, 0.7899], ["O", 0.7395, 0.0578, 0.1036], ["Sc", 0.804, 0.8936, 0.14], ["O", 0.9841, 0.9367, 0.186], ["O", 0.7873, 0.554, 0.1589], ["Zn", 0.7677, 0.3983, 0.9486], ["O", 0.8928, 0.2803, 0.9037], ["O", 0.6258, 0.7945, 0.1347], ["Zn", 0.2343, 0.1273, 0.4341], ["Zn", 0.6159, 0.9838, 0.7962], ["Sc", 0.2821, 0.2503, 0.9122], ["O", 0.7846, 0.5687, 0.9229], ["O", 0.6623, 0.2914, 0.853], ["Sc", 0.4477, 0.8605, 0.5414], ["O", 0.3858, 0.8992, 0.007], ["O", 0.4792, 0.9262, 0.2981]]}, "structure_after_r2scan": {"lattice_angstrom": [[11.37, -0.16, 0.049], [-0.16, 11.012, 0.004], [0.049, 0.004, 11.206]], "sites_fractional": [["O", 0.7038, 0.6931, 0.6879], ["Zn", 0.2774, 0.6394, 0.5492], ["Zn", 0.5403, 0.3609, 0.7631], ["O", 0.1899, 0.1202, 0.0354], ["Zn", 0.4096, 0.0938, 0.6533], ["O", 0.5593, 0.5178, 0.1704], ["Zn", 0.3484, 0.9544, 0.8462], ["Sc", 0.0771, 0.7918, 0.1972], ["O", 0.2847, 0.8122, 0.4856], ["O", 0.8424, 0.7746, 0.019], ["O", 0.749, 0.0481, 0.7111], ["O", 0.3751, 0.0359, 0.4954], ["O", 0.0973, 0.9703, 0.6477], ["O", 0.0955, 0.3392, 0.2452], ["O", 0.547, 0.1946, 0.1965], ["Sc", 0.7243, 0.0425, 0.5211], ["Zn", 0.1264, 0.8407, 0.5417], ["O", 0.2092, 0.4026, 0.9796], ["O", 0.2521, 0.0414, 0.2636], ["Zn", 0.5605, 0.9142, 0.0322], ["Sc", 0.2202, 0.3925, 0.4016], ["Sc", 0.0282, 0.6132, 0.3966], ["Sc", 0.694, 0.4969, 0.2944], ["Zn", 0.8726, 0.1322, 0.0035], ["Sc", 0.9975, 0.5226, 0.6345], ["O", 0.7873, 0.8538, 0.3183], ["Sc", 0.3805, 0.5052, 0.9412], ["Sc", 0.5144, 0.5637, 0.4959], ["Sc", 0.8166, 0.2354, 0.7374], ["O", 0.6017, 0.4574, 0.62], ["O", 0.2162, 0.255, 0.5515], ["O", 0.3085, 0.5966, 0.0822], ["O", 0.0172, 0.6161, 0.2197], ["O", 0.5545, 0.4107, 0.3792], ["O", 0.3416, 0.6733, 0.8582], ["Sc", 0.941, 0.9584, 0.3745], ["O", 0.6275, 0.8233, 0.8817], ["O", 0.6749, 0.637, 0.4108], ["O", 0.762, 0.2393, 0.5629], ["Sc", 0.9252, 0.2496, 0.47], ["O", 0.4329, 0.3192, 0.0262], ["Sc", 0.7859, 0.7426, 0.8466], ["O", 0.1366, 0.2662, 0.8072], ["O", 0.6119, 0.1398, 0.4118], ["Sc", 0.602, 0.8018, 0.3194], ["O", 0.936, 0.7973, 0.7687], ["O", 0.5463, 0.0657, 0.9368], ["O", 0.0411, 0.4261, 0.4839], ["Sc", 0.0446, 0.3896, 0.887], ["Sc", 0.1384, 0.151, 0.6755], ["Sc", 0.5859, 0.2211, 0.0144], ["Sc", 0.2693, 0.755, 0.0044], ["O", 0.1993, 0.5891, 0.3796], ["O", 0.8327, 0.1038, 0.3829], ["O", 0.8622, 0.9173, 0.541], ["Sc", 0.1618, 0.4753, 0.1316], ["O", 0.3463, 0.4788, 0.5183], ["Sc", 0.0931, 0.152, 0.21], ["Sc", 0.0941, 0.7307, 0.8008], ["O", 0.4662, 0.9235, 0.7177], ["O", 0.5458, 0.5755, 0.9089], ["Zn", 0.7449, 0.5255, 0.6813], ["Zn", 0.3416, 0.3478, 0.6328], ["O", 0.0449, 0.5532, 0.8123], ["O", 0.0892, 0.7171, 0.0174], ["Sc", 0.3337, 0.6326, 0.2632], ["Sc", 0.9056, 0.3661, 0.1802], ["O", 0.8084, 0.3485, 0.3347], ["O", 0.8997, 0.6269, 0.528], ["O", 0.9963, 0.451, 0.0495], ["O", 0.4596, 0.69, 0.3698], ["O", 0.3501, 0.2517, 0.3452], ["Zn", 0.1002, 0.0067, 0.9317], ["O", 0.3744, 0.3834, 0.7988], ["Sc", 0.4536, 0.3586, 0.2199], ["O", 0.4897, 0.2432, 0.6298], ["Sc", 0.7272, 0.1778, 0.2475], ["O", 0.9474, 0.0327, 0.882], ["O", 0.1262, 0.6761, 0.6256], ["Zn", 0.3079, 0.8873, 0.3322], ["O", 0.7373, 0.3102, 0.1001], ["O", 0.3069, 0.4504, 0.2461], ["O", 0.2511, 0.7894, 0.1974], ["Zn", 0.3071, 0.0142, 0.1077], ["O", 0.2978, 0.11, 0.7834], ["Sc", 0.9285, 0.9744, 0.7067], ["O", 0.0479, 0.8045, 0.3845], ["O", 0.9612, 0.1694, 0.6383], ["Sc", 0.6514, 0.6204, 0.0552], ["O", 0.8672, 0.4164, 0.6993], ["Sc", 0.4579, 0.1026, 0.335], ["O", 0.1924, 0.8747, 0.8746], ["O", 0.9315, 0.1903, 0.158], ["O", 0.6227, 0.8784, 0.4983], ["O", 0.4519, 0.6879, 0.6185], ["O", 0.06, 0.1207, 0.3897], ["Sc", 0.9288, 0.6193, 0.0467], ["Sc", 0.7713, 0.7521, 0.523], ["Sc", 0.6085, 0.2991, 0.5095], ["Sc", 0.5078, 0.7103, 0.7885], ["O", 0.7376, 0.0528, 0.1048], ["Sc", 0.8037, 0.892, 0.1441], ["O", 0.9841, 0.9451, 0.1907], ["O", 0.7953, 0.5531, 0.1577], ["Zn", 0.7742, 0.3968, 0.9436], ["O", 0.8953, 0.2784, 0.8997], ["O", 0.6293, 0.7918, 0.1367], ["Zn", 0.2354, 0.1267, 0.4282], ["Zn", 0.6173, 0.9884, 0.8007], ["Sc", 0.2829, 0.249, 0.9111], ["O", 0.789, 0.57, 0.9195], ["O", 0.6629, 0.2926, 0.8509], ["Sc", 0.4475, 0.8606, 0.5441], ["O", 0.3861, 0.9023, 0.0136], ["O", 0.4766, 0.927, 0.293]]}, "run_times": ["r²SCAN and HSE06 on the channel in our DFT code, 2 runs (3 to 12 atoms): 22 to 28 s each on 16 vCPUs (AMD EPYC, Intel Xeon).", "melt and quench of the film with PET-MAD, 16 runs (139 atoms): 829 to 2,137 s each on 4 vCPUs (AMD EPYC, Intel Xeon).", "relaxation of the sheet on the film with PET-MAD and D3, 16 runs (175 atoms): 298 to 746 s each on 4 vCPUs (AMD EPYC, Intel Xeon).", "r²SCAN+rVV10 relaxation of the stack in our DFT code, 16 runs (175 atoms): 51 to 235 s each on 16 vCPUs (AMD EPYC, Intel Xeon).", "melt, quench and vibrations of the glass with PET-MAD, on its energy's gradient, 6 runs (115 atoms): 3,358 to 3,788 s each on 4 vCPUs (AMD EPYC).", "r²SCAN relaxation of the glass in our DFT code, 6 runs (115 atoms): 140 to 652 s each on 16 vCPUs (AMD EPYC, Intel Xeon).", "levels of the glass in our DFT code, once with HSE06 and twice with dielectric-dependent PBE0, 6 runs (115 atoms): 380 to 1,205 s each on 16 vCPUs (AMD EPYC, Intel Xeon)."]}